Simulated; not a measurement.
{"formula": "Cs3KNa2Bi2", "space_group": "P3m1", "property": "effective masses", "method": {"name": "r²SCAN+rVV10 without spin–orbit coupling or phonons, as the bare bands' conductivity masses, averaged over each edge's carriers at 300 K", "program": "The DFT code and BoltzTraP2 26.3.1", "known_error": "In our tests on two lead chalcogenides, of whose gaps spin–orbit coupling takes much, masses without it were about four times the measured ones or more."}, "notes": ["A carrier's mass is the harmonic mean over directions.", "The distance to the next band is the least at one k-point, among the states within 0.1 eV of the edge.", "Spin–orbit coupling splits a degenerate valence top, and can make the holes' density-of-states mass lighter.", "The remaining notes are on the crystal's structure and ground state.", "Without spin–orbit coupling, the gap in r²SCAN+rVV10 of a compound of Pb, Bi or Po can be far wider than the real one, as it is in PbTe and Bi₂Te₃.", "With spin–orbit coupling a gap in r²SCAN+rVV10 is usually too narrow, so it needn't be nearer the real one than the gap without."], "caution": "Some of these results are doubtful; see the notes after them.", "values": {"electron_mass_mₑ": 0.14, "electron_masses_by_direction_mₑ": {"in the ab plane": 0.13, "along c": 0.2}, "electron_density_of_states_mass_mₑ": 0.14, "effective_density_of_conduction_states_at_300_K_per_cm3": 1.3e+18, "conduction_bottom_at": "Γ", "distance_to_the_next_conduction_band_eV": 1.51, "hole_mass_mₑ": 2.9, "hole_masses_by_direction_mₑ": {"in the ab plane": 3.1, "along c": 2.7}, "hole_density_of_states_mass_mₑ": 6.0, "effective_density_of_valence_states_at_300_K_per_cm3": 3.7e+20, "valence_top_at": "Γ", "distance_to_the_next_valence_band_eV": 0.0}, "structure": {"cell": {"a": 5.819, "c": 12.228}, "sites": [["Cs", "1a", 0, 0, 0], ["Cs", "1a", 0, 0, 0.3305], ["Cs", "1b", "1/3", "2/3", 0.5056], ["K", "1b", "1/3", "2/3", 0.8288], ["Na", "1c", "2/3", "1/3", 0.1606], ["Na", "1c", "2/3", "1/3", 0.6844], ["Bi", "1a", 0, 0, 0.6768], ["Bi", "1b", "1/3", "2/3", 0.1618]], "relaxed_in": "r²SCAN+rVV10", "starting_structure": "a calculated one from the Open Quantum Materials Database"}, "ground_state": {"method": "r²SCAN+rVV10", "program": "dft", "energy_above_hull_meV_per_atom": 16, "magnetic_order": "none"}, "notes_on_the_results": {"notes": ["Spin–orbit coupling, which is left out, takes much of HSE06's gap, so the real masses may be far from these, and even several times lighter.", "Two bands meet at the valence top, to within 5 meV.", "With spin–orbit coupling HSE06 leaves little or no gap, so the real crystal may be a semimetal without these band edges."]}, "run_times": {"this_property": ["r²SCAN+rVV10 single point with band energies, 2 runs (8 atoms, 81 k-points): 24 s (bands at 28 k-points) and 32 s (bands at 36 k-points) on 4 vCPUs (Intel Xeon).", "r²SCAN+rVV10 single point with band energies, 4 runs (8 atoms, 81 k-points): from 10 s (bands at 138 k-points) to 73 s (bands at 320 k-points) on 16 vCPUs, summing to 2.1 min.", "BoltzTraP2, band interpolation and Boltzmann transport (8 atoms, 6 bands, 245 irreducible k-points): 19 s on 4 vCPUs (AMD EPYC).", "Together these used 39 vCPU-minutes."]}}